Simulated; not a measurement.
{"formula": "La5GaTe4", "space_group": "I4/m", "property": "plasma frequency and Fermi velocity", "method": {"name": "r²SCAN+rVV10", "program": "The DFT code and BoltzTraP2 26.3.1", "known_error": "In our tests on 28 metals, its plasma frequencies missed the measured ones by 13% in the median and were mostly too high, most of all in the magnets Fe and FeSn, at 1.7 and 2.6 times the measured."}, "notes": ["BoltzTraP2 interpolated the bands from 94 irreducible k-points. The sums over the Fermi surface are at 300 K, without spin–orbit coupling. The plasma frequency is Drude's, unscreened. All electrons are taken to have one mean free path λ, which isn't calculated. Correlations that make electrons heavier are left out."], "structure": {"cell": {"a": 10.19, "c": 6.437}, "sites": [["La", "2a", 0, 0, 0], ["La", "8h", 0.2146, 0.4033, 0], ["Ga", "2b", 0, 0, 0.5], ["Te", "8h", 0.095, 0.6968, 0]], "relaxed_in": "r²SCAN+rVV10", "starting_structure": "a calculated one from the Alexandria database"}, "values": {"plasma_frequency_eV": 3.01, "rms_fermi_velocity_1e5_m_per_s": 5.2, "resistivity_times_mean_free_path_1e-16_ohm_m2": 28.9, "lowest_plasma_frequency_eV": 2.85, "highest_plasma_frequency_eV": 3.3, "resistivity_times_mean_free_path_along_best_axis_1e-16_ohm_m2": 24.0, "resistivity_times_mean_free_path_along_worst_axis_1e-16_ohm_m2": 32.1}, "ground_state": {"method": "r²SCAN+rVV10", "program": "dft", "energy_above_hull_meV_per_atom": 5, "magnetic_order": "none"}, "notes_on_the_results": {"notes": ["The plasma frequency is 2.85 eV in the ab plane and 3.30 along c, with a root mean square of 3.01. On their own k-mesh, these sums have 0.43 states per eV and atom at the Fermi level.", "The resistivity times λ is 32.1 × 10⁻¹⁶ Ω m² in the ab plane and 24.0 along c, with a harmonic mean of 28.9."]}, "run_times": {"this_property": ["r²SCAN+rVV10 single point with band energies, 3 runs (10 atoms, 160 k-points): from 9 s (bands at 42 k-points) to 38 s (bands at 320 k-points) on 16 vCPUs (AMD EPYC), summing to 65 s.", "BoltzTraP2, band interpolation and Boltzmann transport, 2 runs (10 atoms, 7 bands): 3 s (42 irreducible k-points) and 3 s (94 irreducible k-points) on 4 vCPUs (Intel Xeon).", "Together these used 18 vCPU-minutes."]}}